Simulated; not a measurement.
{"material": "amorphous SnO₂ on monolayer MoS₂", "family": "amorphous insulators on monolayer channels", "design": {"channel": "MoS2", "host": "Sn", "guest": "Sn", "share": 0.3, "nitrogen": 0}, "what": "one periodic stack of amorphous SnO₂ and monolayer MoS₂, with two interfaces", "formula": "Mo12Sn40H8O84S24", "method": "A stack is periodic, with one perfect trigonal prismatic sheet of 12 formula units between the two faces of a film of the insulator. The film was melted and quenched alone by the learned potential PET-MAD, with every mass set to 25 u, and four hydrogens on each face, which extra anions balance (two H₂O in an oxide). Restraints kept it within 21 Å, the anions apart, and each hydrogen on an anion near its face. That potential, with D3's dispersion, laid the sheet on the film and set the stack's height. Then r²SCAN+rVV10 relaxed its atoms for up to about eight steps at Γ, and r²SCAN at one other k-point lined up the sheet and the film's middle by the potentials at their atoms. The insulator's edges are medians over 6 cells of the glass alone, which PET-MAD quenched and r²SCAN relaxed. They are from PBE0 with 1/ε∞ of exact exchange, in one snapshot of PET-MAD's zero-point and 300 K vibrations. The sheet is cut from the 2H crystal, as r²SCAN+rVV10 relaxes that. Its edges are the free sheet's in HSE06, each moved as spin–orbit coupling moves r²SCAN's. The code is our DFT code, but for the crystal, the spin–orbit shifts and the glass's ε∞, which are VASP's.", "check_against_measurements": {"summary": "This method failed its check, against 20 barriers for holes by photoemission on MoS₂ and WS₂ of one or more layers. A change of insulator was 1.31 eV off (root mean square), where 0.5 was allowed and predicting no change gives 1.28. The values were 1.0 eV off, and the worst, one each of TiO₂ and ZnO, 2.5 eV. Three changes of channel on silica were 0.95 eV off, against 0.57. Six conduction edges by internal photoemission were from 0.4 eV too low to 1.4 eV too high. These figures are from before hydrogen was tethered to the anions in the melt. The channel's gap, which the barrier for electrons subtracts, is unchecked, as are the density, the permittivity and the bonds.", "properties": {}}, "caveats": ["The barriers rest on the dipoles of the film's faces, which the potential and the assumed amount of hydrogen set, and the standard errors leave that out. The potential feels no long-range field, and nothing keeps a film unpolarised. So a stack's barriers are for the film's middle, between faces whose own can differ by 2 eV. An insulator that is grown on a sheet may meet it quite differently, and its screening of the sheet's gap isn't included.", "A stack has a gap if r²SCAN gives it over 0.3 eV at its one k-point. The others are averaged in, and the mean is unsound if they are the majority.", "By our own rule, a cell is partly crystallised if its cations' strongest Bragg peak is over half a perfect crystal's. Glassy ones have 0.15 to 0.4 of it, and some lie between.", "The hybrid's gaps of these glasses can miss those of real films by about 2 eV either way. Silica's is 9.9 eV against a measured 8.9 (Afanas'ev and Stesmans, 2000).", "The quick quench leaves defects in some films, such as molecules of water, or silicon with under four anions."], "this_stack": {"electron_barrier_ev": -2.139, "hole_barrier_ev": 2.939, "r2scan_gap_at_one_k_point_ev": 0.366}, "mean_of_all_stacks": {"electron_barrier_ev": -1.781, "hole_barrier_ev": 2.582, "percent_with_a_gap": 81.25}, "partly_crystallised": false, "strongest_bragg_peak_of_the_cations": 0.219, "closest_pair_across_without_hydrogen": {"atoms": "S–O", "angstrom": 2.84}, "hydrogens_on_no_anion": 0, "oxygens_with_two_or_more_hydrogens": 1, "quench_ps": 15.3, "structure_from_learned_potential": {"lattice_angstrom": [[11.0, 0.0, 0.0], [-5.5, 9.526, 0.0], [0.0, 0.0, 26.523]], "sites_fractional": [["Mo", 0.1742, 0.6813, 0.0586], ["S", 0.8396, 0.3473, 0.0004], ["S", 0.8403, 0.3478, 0.1174], ["Mo", 0.3414, 0.0157, 0.0582], ["S", 0.0067, 0.6808, 0.0004], ["S", 0.0073, 0.682, 0.1172], ["Mo", 0.1751, 0.1827, 0.058], ["S", 0.842, 0.849, 0.9994], ["S", 0.8414, 0.8491, 0.1167], ["Mo", 0.3418, 0.5158, 0.0583], ["S", 0.0085, 0.1835, 0.9995], ["S", 0.0091, 0.1828, 0.1165], ["Mo", 0.5094, 0.85, 0.0578], ["S", 0.1739, 0.5153, 0.0004], ["S", 0.175, 0.5156, 0.1174], ["Mo", 0.5069, 0.348, 0.0583], ["S", 0.1745, 0.0153, 0.9996], ["S", 0.1748, 0.0163, 0.1168], ["Mo", 0.6753, 0.6821, 0.0581], ["S", 0.3415, 0.3494, 0.9993], ["S", 0.341, 0.3491, 0.1168], ["Mo", 0.8416, 0.0161, 0.0581], ["S", 0.5097, 0.683, 0.9997], ["S", 0.5099, 0.6848, 0.1161], ["Mo", 0.6735, 0.1814, 0.0586], ["S", 0.3409, 0.8478, 0.9997], ["S", 0.3423, 0.8493, 0.1167], ["Mo", 0.8399, 0.5139, 0.0587], ["S", 0.5078, 0.1821, 0.9997], ["S", 0.507, 0.1821, 0.1171], ["Mo", 0.008, 0.8487, 0.0583], ["S", 0.6743, 0.514, 0.9998], ["S", 0.6729, 0.5147, 0.117], ["Mo", 0.0075, 0.3488, 0.0585], ["S", 0.6754, 0.0168, 0.9993], ["S", 0.6747, 0.0156, 0.1167], ["Sn", 0.6046, 0.7486, 0.7698], ["O", 0.5784, 0.3087, 0.5028], ["O", 0.7205, 0.9445, 0.7883], ["O", 0.3296, 0.4828, 0.643], ["O", 0.6249, 0.6667, 0.5455], ["Sn", 0.0652, 0.2874, 0.3265], ["O", 0.3414, 0.5793, 0.9054], ["O", 0.1076, 0.4487, 0.5673], ["O", 0.8241, 0.5815, 0.6595], ["O", 0.0573, 0.9021, 0.6438], ["Sn", 0.6445, 0.4154, 0.437], ["Sn", 0.8725, 0.0207, 0.502], ["O", 0.9064, 0.95, 0.5681], ["Sn", 0.7342, 0.5918, 0.5948], ["O", 0.0616, 0.1265, 0.7788], ["Sn", 0.2348, 0.2892, 0.7515], ["O", 0.191, 0.8311, 0.542], ["O", 0.6686, 0.9636, 0.3535], ["Sn", 0.4013, 0.212, 0.3222], ["Sn", 0.4083, 0.2608, 0.5505], ["O", 0.325, 0.1611, 0.7275], ["O", 0.5583, 0.4274, 0.8713], ["Sn", 0.8302, 0.9602, 0.3906], ["O", 0.7448, 0.685, 0.751], ["O", 0.5038, 0.3563, 0.3791], ["Sn", 0.2046, 0.8841, 0.355], ["O", 0.0921, 0.4844, 0.454], ["O", 0.4746, 0.5821, 0.3189], ["O", 0.2838, 0.362, 0.4451], ["O", 0.2795, 0.118, 0.4892], ["O", 0.0611, 0.2043, 0.4999], ["Sn", 0.0311, 0.075, 0.6301], ["O", 0.2327, 0.9638, 0.8108], ["O", 0.1165, 0.2384, 0.678], ["O", 0.0387, 0.214, 0.3978], ["O", 0.5532, 0.1666, 0.3172], ["O", 0.4904, 0.7729, 0.6048], ["O", 0.5106, 0.014, 0.4734], ["Sn", 0.1638, 0.1525, 0.4361], ["Sn", 0.6354, 0.1491, 0.5247], ["O", 0.8283, 0.5831, 0.4277], ["O", 0.2265, 0.1337, 0.5957], ["Sn", 0.1388, 0.4358, 0.6582], ["O", 0.8404, 0.2191, 0.7288], ["O", 0.5704, 0.848, 0.2643], ["Sn", 0.5334, 0.3238, 0.7205], ["Sn", 0.8619, 0.6628, 0.3588], ["Sn", 0.4182, 0.504, 0.8555], ["O", 0.4742, 0.7075, 0.7132], ["O", 0.7223, 0.2953, 0.408], ["Sn", 0.9068, 0.3013, 0.4306], ["Sn", 0.8892, 0.7653, 0.6925], ["Sn", 0.7599, 0.2076, 0.6614], ["O", 0.2809, 0.3329, 0.8252], ["O", 0.9452, 0.367, 0.3578], ["O", 0.871, 0.1192, 0.624], ["O", 0.9301, 0.058, 0.3202], ["O", 0.7282, 0.7478, 0.6365], ["Sn", 0.3969, 0.4704, 0.3846], ["O", 0.1407, 0.3499, 0.2579], ["Sn", 0.193, 0.4176, 0.5034], ["Sn", 0.7113, 0.9117, 0.6072], ["O", 0.7231, 0.2569, 0.5893], ["Sn", 0.44, 0.5697, 0.5845], ["O", 0.7735, 0.4992, 0.3136], ["Sn", 0.0841, 0.7761, 0.8285], ["Sn", 0.2, 0.6315, 0.3967], ["O", 0.995, 0.4829, 0.9091], ["O", 0.1714, 0.4363, 0.737], ["O", 0.5361, 0.4293, 0.5998], ["O", 0.4455, 0.4345, 0.7379], ["Sn", 0.3487, 0.4343, 0.2631], ["O", 0.1655, 0.6507, 0.8103], ["O", 0.4329, 0.682, 0.4098], ["O", 0.8049, 0.0944, 0.4426], ["Sn", 0.4259, 0.8314, 0.6683], ["O", 0.4871, 0.909, 0.8775], ["O", 0.3265, 0.7864, 0.3424], ["Sn", 0.2293, 0.9533, 0.6001], ["Sn", 0.9141, 0.4239, 0.5681], ["O", 0.37, 0.8608, 0.7429], ["O", 0.9445, 0.401, 0.6448], ["O", 0.7542, 0.7672, 0.3602], ["O", 0.2592, 0.0784, 0.3833], ["O", 0.8933, 0.9548, 0.6936], ["Sn", 0.5045, 0.7773, 0.3343], ["Sn", 0.7154, 0.5513, 0.8131], ["O", 0.5513, 0.5374, 0.4425], ["O", 0.8407, 0.0129, 0.2112], ["O", 0.3282, 0.3853, 0.5442], ["O", 0.4061, 0.6613, 0.8085], ["O", 0.0604, 0.6735, 0.3607], ["O", 0.6262, 0.9891, 0.6606], ["O", 0.8613, 0.5646, 0.5503], ["O", 0.8913, 0.6497, 0.8493], ["Sn", 0.8846, 0.077, 0.7481], ["Sn", 0.3155, 0.7263, 0.8712], ["Sn", 0.2727, 0.6419, 0.7507], ["O", 0.6693, 0.3808, 0.7771], ["Sn", 0.252, 0.9544, 0.7361], ["Sn", 0.3148, 0.9535, 0.4873], ["O", 0.8197, 0.2213, 0.279], ["O", 0.0468, 0.7957, 0.7426], ["O", 0.4299, 0.3123, 0.2563], ["O", 0.2904, 0.0022, 0.291], ["Sn", 0.756, 0.0193, 0.2763], ["O", 0.3674, 0.6221, 0.5149], ["O", 0.273, 0.3008, 0.3343], ["O", 0.6986, 0.0022, 0.5413], ["O", 0.5924, 0.2258, 0.6777], ["O", 0.2212, 0.652, 0.6763], ["O", 0.2206, 0.4875, 0.3592], ["O", 0.4306, 0.0877, 0.5625], ["O", 0.0157, 0.8542, 0.3269], ["O", 0.1688, 0.7657, 0.896], ["O", 0.3247, 0.9448, 0.6612], ["O", 0.84, 0.3028, 0.5032], ["O", 0.9818, 0.9715, 0.4422], ["Sn", 0.7496, 0.3123, 0.3279], ["O", 0.4154, 0.5797, 0.2106], ["O", 0.7296, 0.8484, 0.4606], ["Sn", 0.5472, 0.6942, 0.4759], ["O", 0.2309, 0.8225, 0.4293], ["O", 0.6177, 0.656, 0.8354], ["H", 0.9283, 0.0997, 0.2081], ["H", 0.3704, 0.9957, 0.279], ["H", 0.4808, 0.6717, 0.2247], ["H", 0.9954, 0.929, 0.3181], ["H", 0.5137, 0.3267, 0.8673], ["H", 0.0431, 0.5858, 0.9086], ["H", 0.9206, 0.4567, 0.885], ["H", 0.5567, 0.9246, 0.8522]]}, "structure_after_r2scan": {"lattice_angstrom": [[11.0, 0.0, 0.0], [-5.5, 9.526, 0.0], [0.0, 0.0, 26.523]], "sites_fractional": [["Mo", 0.1996, 0.6786, 0.0656], ["S", 0.8661, 0.3456, 0.0063], ["S", 0.8663, 0.3446, 0.1242], ["Mo", 0.3664, 0.012, 0.0648], ["S", 0.0321, 0.6774, 0.0069], ["S", 0.0328, 0.6793, 0.1242], ["Mo", 0.2004, 0.1794, 0.0647], ["S", 0.8676, 0.8462, 0.0055], ["S", 0.867, 0.8461, 0.1233], ["Mo", 0.3674, 0.5134, 0.0649], ["S", 0.0338, 0.1797, 0.0058], ["S", 0.0334, 0.1788, 0.1233], ["Mo", 0.5338, 0.846, 0.0645], ["S", 0.2006, 0.5134, 0.0069], ["S", 0.1993, 0.5112, 0.1238], ["Mo", 0.533, 0.3456, 0.0652], ["S", 0.2002, 0.0123, 0.0059], ["S", 0.2001, 0.0126, 0.1237], ["Mo", 0.7013, 0.6796, 0.0644], ["S", 0.3674, 0.3467, 0.0061], ["S", 0.3662, 0.3465, 0.1239], ["Mo", 0.8667, 0.0124, 0.0646], ["S", 0.5344, 0.6795, 0.0058], ["S", 0.5359, 0.6807, 0.1228], ["Mo", 0.6995, 0.1788, 0.0649], ["S", 0.3656, 0.8442, 0.0063], ["S", 0.3676, 0.8458, 0.124], ["Mo", 0.8659, 0.5115, 0.0656], ["S", 0.5328, 0.1791, 0.0061], ["S", 0.5329, 0.1786, 0.1239], ["Mo", 0.0334, 0.8458, 0.0648], ["S", 0.7001, 0.5115, 0.0062], ["S", 0.6994, 0.5127, 0.124], ["Mo", 0.0331, 0.3458, 0.0649], ["S", 0.7, 0.0128, 0.0057], ["S", 0.6996, 0.012, 0.1232], ["Sn", 0.6099, 0.7646, 0.7731], ["O", 0.568, 0.3193, 0.5022], ["O", 0.7305, 0.9625, 0.7864], ["O", 0.3129, 0.4856, 0.6389], ["O", 0.5921, 0.6528, 0.5448], ["Sn", 0.0553, 0.2864, 0.326], ["O", 0.3529, 0.5534, 0.9075], ["O", 0.1005, 0.4609, 0.5596], ["O", 0.7669, 0.5592, 0.6634], ["O", 0.0362, 0.8924, 0.634], ["Sn", 0.6271, 0.4136, 0.4342], ["Sn", 0.8564, 0.0229, 0.4992], ["O", 0.8879, 0.9495, 0.5642], ["Sn", 0.7033, 0.5842, 0.5915], ["O", 0.0721, 0.1394, 0.779], ["Sn", 0.254, 0.286, 0.7478], ["O", 0.1865, 0.8348, 0.5377], ["O", 0.649, 0.9574, 0.3506], ["Sn", 0.3811, 0.2088, 0.3201], ["Sn", 0.395, 0.2653, 0.5504], ["O", 0.3023, 0.1471, 0.7169], ["O", 0.5867, 0.4329, 0.8638], ["Sn", 0.8109, 0.9564, 0.3882], ["O", 0.749, 0.7061, 0.7493], ["O", 0.4849, 0.3529, 0.3772], ["Sn", 0.1889, 0.881, 0.3508], ["O", 0.0766, 0.4837, 0.4488], ["O", 0.4596, 0.5803, 0.316], ["O", 0.2724, 0.3627, 0.4424], ["O", 0.2699, 0.1223, 0.4857], ["O", 0.0485, 0.2014, 0.4989], ["Sn", 0.0225, 0.0768, 0.6269], ["O", 0.2145, 0.9666, 0.8087], ["O", 0.1106, 0.2387, 0.6761], ["O", 0.03, 0.2222, 0.3981], ["O", 0.5282, 0.1584, 0.3182], ["O", 0.477, 0.7843, 0.604], ["O", 0.5037, 0.028, 0.4703], ["Sn", 0.1487, 0.151, 0.4335], ["Sn", 0.6232, 0.1571, 0.5243], ["O", 0.8119, 0.5814, 0.4263], ["O", 0.2113, 0.1312, 0.5912], ["Sn", 0.1284, 0.4337, 0.6672], ["O", 0.8649, 0.2364, 0.7237], ["O", 0.5578, 0.8473, 0.2602], ["Sn", 0.5947, 0.3945, 0.7012], ["Sn", 0.8464, 0.6588, 0.3569], ["Sn", 0.4395, 0.5028, 0.8533], ["O", 0.4795, 0.7223, 0.7154], ["O", 0.706, 0.2958, 0.4047], ["Sn", 0.8893, 0.3022, 0.4267], ["Sn", 0.8795, 0.7686, 0.6879], ["Sn", 0.7598, 0.212, 0.6603], ["O", 0.3149, 0.3317, 0.82], ["O", 0.92, 0.3503, 0.3519], ["O", 0.8661, 0.126, 0.6194], ["O", 0.9125, 0.0638, 0.3209], ["O", 0.7225, 0.7526, 0.6328], ["Sn", 0.3821, 0.4705, 0.3814], ["O", 0.1218, 0.3386, 0.2562], ["Sn", 0.1752, 0.4135, 0.4984], ["Sn", 0.7022, 0.9182, 0.6049], ["O", 0.7186, 0.2635, 0.5883], ["Sn", 0.4011, 0.5847, 0.5791], ["O", 0.7561, 0.4946, 0.3122], ["Sn", 0.1047, 0.7876, 0.84], ["Sn", 0.19, 0.634, 0.3941], ["O", 0.0632, 0.4964, 0.905], ["O", 0.186, 0.4383, 0.7415], ["O", 0.5256, 0.4048, 0.6044], ["O", 0.4547, 0.4374, 0.7267], ["Sn", 0.3307, 0.4336, 0.2592], ["O", 0.1737, 0.6546, 0.8162], ["O", 0.4149, 0.6821, 0.4064], ["O", 0.7902, 0.0949, 0.4392], ["Sn", 0.4213, 0.8381, 0.6714], ["O", 0.4683, 0.8751, 0.8838], ["O", 0.3084, 0.7835, 0.3366], ["Sn", 0.22, 0.9523, 0.597], ["Sn", 0.9075, 0.4294, 0.5661], ["O", 0.3607, 0.8658, 0.7438], ["O", 0.944, 0.4095, 0.6424], ["O", 0.7412, 0.765, 0.3586], ["O", 0.2379, 0.0731, 0.3797], ["O", 0.893, 0.963, 0.6902], ["Sn", 0.4859, 0.7751, 0.3291], ["Sn", 0.7409, 0.5739, 0.8098], ["O", 0.5386, 0.5408, 0.4382], ["O", 0.8478, 0.0027, 0.2162], ["O", 0.3217, 0.396, 0.5407], ["O", 0.4122, 0.6547, 0.81], ["O", 0.0445, 0.6704, 0.3602], ["O", 0.6248, 0.9926, 0.6611], ["O", 0.8573, 0.5769, 0.557], ["O", 0.9069, 0.6592, 0.8516], ["Sn", 0.8986, 0.0892, 0.7468], ["Sn", 0.2964, 0.6888, 0.8834], ["Sn", 0.279, 0.647, 0.7553], ["O", 0.7078, 0.425, 0.7643], ["Sn", 0.235, 0.952, 0.7339], ["Sn", 0.3062, 0.9591, 0.4832], ["O", 0.7783, 0.212, 0.2696], ["O", 0.0368, 0.7902, 0.7322], ["O", 0.415, 0.3141, 0.2549], ["O", 0.2667, 0.0016, 0.2869], ["Sn", 0.742, 0.0194, 0.2729], ["O", 0.3473, 0.6298, 0.5087], ["O", 0.2558, 0.2979, 0.333], ["O", 0.6831, 0.0066, 0.5393], ["O", 0.5964, 0.2268, 0.6822], ["O", 0.2163, 0.6491, 0.6823], ["O", 0.205, 0.4881, 0.3555], ["O", 0.4216, 0.0935, 0.5608], ["O", 0.9989, 0.8466, 0.3227], ["O", 0.1865, 0.7795, 0.9051], ["O", 0.3094, 0.9341, 0.6576], ["O", 0.8274, 0.3084, 0.5002], ["O", 0.9646, 0.9711, 0.4391], ["Sn", 0.7266, 0.3044, 0.3236], ["O", 0.3787, 0.5893, 0.2135], ["O", 0.7122, 0.8482, 0.4593], ["Sn", 0.53, 0.6927, 0.4724], ["O", 0.2268, 0.8283, 0.425], ["O", 0.6357, 0.6693, 0.836], ["H", 0.9435, 0.0804, 0.2184], ["H", 0.3394, 0.9917, 0.2699], ["H", 0.4618, 0.6765, 0.2241], ["H", 0.979, 0.9197, 0.312], ["H", 0.5442, 0.3343, 0.8552], ["H", 0.0261, 0.552, 0.9198], ["H", 0.9984, 0.4483, 0.8776], ["H", 0.5529, 0.8785, 0.8722]]}, "definitions": "The barrier for holes is the channel's valence edge less the insulator's, and that for electrons is the insulator's conduction edge less the channel's. By our own rule, the glass's valence edge passes over one filled level for every 20 anions, which in oxides usually puts it 0.2 to 0.7 eV under the highest, and with nitrogen can put it further. Its conduction edge passes over up to as many empty levels that are spread over fewer than ten atoms.", "run_times": ["r²SCAN and HSE06 on the channel in our DFT code, 2 runs (3 to 12 atoms): 8 to 30 s each on 16 vCPUs (AMD EPYC, Intel Xeon).", "melt, quench and vibrations of the glass with PET-MAD, 6 runs (111 atoms): 838 to 2,584 s each on 4 vCPUs (AMD EPYC, Intel Xeon).", "r²SCAN relaxation of the glass in our DFT code, 6 runs (111 atoms): 96 to 337 s each on 16 vCPUs (AMD EPYC).", "levels of the glass in our DFT code, once with HSE06 and twice with dielectric-dependent PBE0, 6 runs (111 atoms): 281 to 1,157 s each on 16 vCPUs (AMD EPYC, Intel Xeon).", "melt and quench of the film with PET-MAD, 16 runs (132 atoms): 1,699 to 2,839 s each on 4 vCPUs (AMD EPYC).", "relaxation of the sheet on the film with PET-MAD and D3, 16 runs (168 atoms): 515 to 699 s each on 4 vCPUs (AMD EPYC).", "r²SCAN+rVV10 relaxation of the stack in our DFT code, 16 runs (168 atoms): 71 to 121 s each on 16 vCPUs (AMD EPYC, Intel Xeon)."]}